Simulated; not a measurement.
{"formula": "Ta2VMo", "space_group": "P4/mmm", "property": "electric field gradients and quadrupole couplings", "method": {"name": "r²SCAN", "program": "dft", "known_error": "In our tests on 74 crystals, none a known magnet or with a U, 83 quadrupole couplings lay typically 10% from the measured ones, but small ones can be far off, and in four salts with nearly degenerate d orbitals Fe's Mössbauer splittings were mostly 1.6 to 3 times too large."}, "notes": ["The gradients are for atoms at rest. Vzz is the tensor's principal value of largest size. A coupling is the size of eQVzz/h, for the isotope's tabulated quadrupole moment Q (Stone, IAEA, INDC(NDS)-0833, 2021).", "Spin–orbit coupling is left out, which can move the gradients at and beside Ta. In our tests it moved some heavy elements' by next to nothing, and Bi's in Bi₂Se₃ by over half.", "The gradients are those of the magnetic state, whose order, uneven filling of the orbitals or slight distortion can give a site a gradient or an asymmetry that the structure's symmetry forbids. Where it makes a site's atoms differ, the largest is given. An NQR line leaves out the hyperfine field of that order, which would split it.", "The remaining notes are on the crystal's structure and ground state.", "r²SCAN can give a metal moments that are too large, or that the real one lacks, and can choose the wrong order."], "caution": "Some of these results are doubtful; see the notes after them.", "structure": {"cell": {"a": 3.216, "c": 6.36}, "sites": [["Ta", "2g", 0, 0, 0.2521], ["V", "1c", 0.5, 0.5, 0], ["Mo", "1d", 0.5, 0.5, 0.5]], "relaxed_in": "r²SCAN", "starting_structure": "a calculated one from the Alexandria database"}, "values": {"sites": {"Ta": {"Vzz_1e21_V_per_m2": -0.54, "asymmetry": 0.0, "isotope": "181Ta", "quadrupole_coupling_size_MHz": 41.2, "highest_NQR_line_MHz": 8.83}, "V": {"Vzz_1e21_V_per_m2": 0.09, "asymmetry": 0.0, "Vzz_axis": "along c", "isotope": "51V", "quadrupole_coupling_size_MHz": 0.119, "highest_NQR_line_MHz": 0.026}, "Mo": {"Vzz_1e21_V_per_m2": -1.07, "asymmetry": 0.0, "isotope": "95Mo", "quadrupole_coupling_size_MHz": 0.567, "highest_NQR_line_MHz": 0.17}}}, "ground_state": {"method": "r²SCAN", "program": "dft", "energy_above_hull_meV_per_atom": 63, "magnetic_order": "antiferromagnetic"}, "notes_on_the_results": {"notes": ["At V, a coarser mesh of k-points changes the gradient by 7%.", "By Löwdin's projections, V's d orbitals hold 3.88 electrons, and dxy + dx²−y² − (dxz + dyz)/2 − dz² is −0.03, with z along the axis of Vzz. These counts move charge from anions to cations, so they compare only between sites with like neighbours, and to about 0.03 electron. A positive imbalance makes Vzz more positive, but uneven p orbitals, which aren't counted, often outweigh it.", "At Ta and Mo, a coarser mesh of k-points may change the gradient by up to a quarter, or by 0.04 × 10²¹ V/m² where it is small."]}, "run_times": {"this_property": ["r²SCAN single point with electric field gradients, 2 runs (8 atoms, spin-polarised): 22 s (1,600 k-points) and 32 s (3,087 k-points) on 16 vCPUs.", "r²SCAN single point (8 atoms, 1,728 k-points, spin-polarised): 37 s on 16 vCPUs (Intel Xeon).", "Together these used 24 vCPU-minutes."]}}